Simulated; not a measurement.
{"conductor": "CuAl2 (θ phase)", "space_group": "I4/mcm (140)", "shape": "a free-standing wire along [100]", "atoms_in_the_bare_cut's_repeat": "Al22Cu11", "nominal_diameter_nm_at_r²SCAN's_lattice": 1.0, "series": ["The wires of CuAl2 (θ phase) along [100]"], "about": "The ballistic conductance counts the channels that are open along the current, with the atoms at rest. It's the most that this perfect periodic structure could pass, with ideal contacts, and isn't a resistivity: a real line conducts far less once it's longer than a mean free path, and roughness can scatter its surface's states most.", "method": "Plane-wave PAW DFT in VASP, in r²SCAN, PBEsol and RPBE, at 450 eV, with the datasets Al and Cu, about 11 Å of vacuum and no dipole correction. The structure is r²SCAN's, and in PBEsol and RPBE it's scaled evenly to that method's own bulk volume, without being relaxed again. The self-consistent run, which gives the work function, has a Gaussian smearing of 0.06 eV, and k-points that span 60 Å or more. In its fixed potential we took the bands and their slopes at 33 k-points in r²SCAN, on a mesh that is 3 times as fine near the Fermi level. Our own script then continued each level linearly across its cell of that mesh, found the chemical potential at 300 K, and averaged the number of open channels over the electrons' energies. The bulk's values are calculated likewise, along the same direction. The nominal diameter and cross-section are those of a cylinder that holds the conductor's atoms at the bulk's mean volume for an atom. The excess energy is at 0 K, over as much of the bulk crystal as its atoms make. 1 fΩ m² is 10⁻¹⁵ Ω m², and one quantum is 77.5 µS.", "structure_found_by": "Of the round cuts of about this diameter through the crystal, we took the one that breaks the fewest bonds for its girth and keeps near the formula, by a count of bonds and not by DFT. It keeps r²SCAN's bulk lattice along its axis, in the shortest repeat. PBEsol relaxed all its atoms, both as cut and from a shaken start with no symmetry. The shaken one ended no lower, to within 10 meV, so r²SCAN then relaxed the other. Longer repeats and other packings weren't searched, so it needn't be the lowest form, and a real wire might reconstruct or break up. r²SCAN's relaxation has 0.1 eV of smearing, and k-points that span 40 Å or more. With those it also tried a start with parallel moments and one with mixed signs. No moment of 0.1 μB stayed that lowers the cell by 3 meV, so the final runs start with no spin.", "tests": "Our sums gave free electrons' exact conductance within 1% in one, two and three dimensions, but they can miscount at a node or a small gap, usually upwards, unless the mesh there is very fine. Several metals' bulk conductances are within about 1% of those that a second code, our DFT code, gave by another method, and CoSi's and CuAl2's within 3%. A finer mesh moved most tested bulks' by at most about 1%. In six wires, of Cu, Ru, Mo, NiAl, CoSi and NbAs, a cutoff of 600 eV, 5 Å more vacuum or denser k-points in the self-consistent run moved r²SCAN's conductance by at most 1.3%, its excess energy by 0.2% and its work function by 0.09 eV (2%). Two other settings matter more. ", "lab_check": "The conductance hasn't been checked against measurements. The work functions missed our check, on 24 clean faces of ten elements, in films of 1.5 nm or more, against Derry, Kern and Worth's recommended values (as arXiv:1902.07811 quotes them). On average r²SCAN's were 0.28 eV (5.9%) off, PBEsol's 0.20 eV (4.2%) and RPBE's 0.41 eV (8.7%), mostly too low, where our mark was 5%. Their changes between faces were 38 to 43% off, against a mark of 35%, though about 89% had the right sign.", "doubts": ["Some of these results are doubtful; see the notes after them."], "results": {"r²SCAN": {"ballistic_conductance_along": {"[100]": {"in_quanta_of_2e2_over_h": 4.14, "per_area_of_the_cross_section_per_fOhm_m2": 0.406, "the_bulk's_per_fOhm_m2": 0.928, "over_the_bulk's": 0.437, "quanta_with_the_chemical_potential_shifted_by_eV": {"-0.2": 5.9, "-0.1": 5.34, "+0.1": 4.14, "+0.2": 3.49}, "conductivity_over_the_bulk's_if_all_states_had_one_lifetime": 0.228}}, "density_of_states_at_the_chemical_potential_per_eV_and_atom_of_the_conductor": 0.275, "the_bulk's_density_of_states": 0.309, "work_function_eV": 4.5, "excess_energy_eV_per_atom": 0.515, "excess_energy_per_nominal_surface_J_m2": 1.44}, "PBEsol": {"lengths_scaled_by": 1.0025, "ballistic_conductance_along": {"[100]": {"in_quanta_of_2e2_over_h": 4.23, "per_area_of_the_cross_section_per_fOhm_m2": 0.412, "the_bulk's_per_fOhm_m2": 0.954, "over_the_bulk's": 0.432, "quanta_with_the_chemical_potential_shifted_by_eV": {"-0.2": 5.96, "-0.1": 5.7, "+0.1": 4.25, "+0.2": 3.91}, "conductivity_over_the_bulk's_if_all_states_had_one_lifetime": 0.226}}, "density_of_states_at_the_chemical_potential_per_eV_and_atom_of_the_conductor": 0.299, "the_bulk's_density_of_states": 0.327, "work_function_eV": 4.46, "excess_energy_eV_per_atom": 0.549, "excess_energy_per_nominal_surface_J_m2": 1.53}, "RPBE": {"lengths_scaled_by": 1.0202, "ballistic_conductance_along": {"[100]": {"in_quanta_of_2e2_over_h": 4.46, "per_area_of_the_cross_section_per_fOhm_m2": 0.42, "the_bulk's_per_fOhm_m2": 0.943, "over_the_bulk's": 0.445, "quanta_with_the_chemical_potential_shifted_by_eV": {"-0.2": 5.83, "-0.1": 5.78, "+0.1": 4.11, "+0.2": 3.92}, "conductivity_over_the_bulk's_if_all_states_had_one_lifetime": 0.226}}, "density_of_states_at_the_chemical_potential_per_eV_and_atom_of_the_conductor": 0.336, "the_bulk's_density_of_states": 0.335, "work_function_eV": 4.31, "excess_energy_eV_per_atom": 0.425, "excess_energy_per_nominal_surface_J_m2": 1.14}}, "agreement_on_the_conductance_per_area": {"[100]": {"range_across_methods_as_percent_of_their_mean": 3, "it_is": "below the bulk's in every method"}}, "inside_the_wire": {"about": "In r²SCAN. The shares of the conductance along [100] weigh each state by its projections on the atoms' spheres, which favour d orbitals.", "a_bond_joins_atoms_of_the_ideal_cut_within_A": 3.06, "percent_of_the_bulk's_bonds_lost": 26, "mean_change_in_a_bond's_length_percent": -1.1, "widest_distance_across_between_nuclei_A": 9.8, "percent_of_atoms_that_lost_a_bond": 64, "percent_of_the_conductance_on_those": 68}, "structure_in_r²SCAN": {"repeat_A": [[5.995, 0.0, 0.0]], "currents'_directions": {"[100]": [1.0, 0.0, 0.0]}, "atoms_A": [["Cu", 0.0, 5.199, 9.472], ["Al", 1.93, 3.929, 8.37], ["Al", 4.064, 6.472, 8.37], ["Al", 2.089, 6.44, 10.104], ["Al", 3.906, 3.96, 10.104], ["Al", 1.059, 6.426, 7.498], ["Al", 4.936, 3.974, 7.499], ["Cu", 0.029, 7.625, 9.453], ["Cu", -0.029, 2.775, 9.456], ["Cu", 2.998, 5.2, 6.246], ["Al", 1.274, 3.869, 11.213], ["Al", 4.723, 6.531, 11.213], ["Cu", 3.036, 7.701, 6.467], ["Cu", 2.959, 2.699, 6.466], ["Cu", 2.998, 5.2, 12.201], ["Al", 4.058, 1.477, 8.302], ["Al", 1.937, 8.923, 8.303], ["Al", 0.959, 4.033, 5.677], ["Al", 5.036, 6.368, 5.677], ["Al", 2.009, 1.432, 10.215], ["Al", 3.985, 8.969, 10.215], ["Al", 1.199, 1.397, 7.505], ["Al", 4.794, 9.006, 7.506], ["Cu", 2.811, 7.742, 12.102], ["Cu", 3.185, 2.657, 12.102], ["Al", 4.673, 1.16, 11.015], ["Al", 1.321, 9.237, 11.017], ["Al", 5.092, 4.072, 12.587], ["Al", 0.904, 6.327, 12.588], ["Al", 4.542, 3.64, 4.882], ["Al", 1.453, 6.761, 4.882], ["Cu", -0.032, 10.094, 9.256], ["Cu", 0.032, 0.305, 9.254]]}, "notes_on_the_results": {"doubts": ["An atom moved by 0.9 Å from the ideal cut, so this has partly rebuilt itself, and may no longer have the named faces or the crystal's packing."]}, "run_times": ["r²SCAN relaxation of a bulk crystal, in VASP, 2 runs (6 atoms): 89 to 274 s each on 16 vCPUs (AMD EPYC).", "r²SCAN bands of a bulk crystal, in VASP (6 atoms): 454 s on 32 vCPUs (AMD EPYC).", "PBEsol relaxation of a bulk crystal, in VASP, 2 runs (6 atoms): 40 to 126 s each on 16 vCPUs (AMD EPYC).", "PBEsol bands of a bulk crystal, in VASP (6 atoms): 163 s on 32 vCPUs (AMD EPYC).", "RPBE relaxation of a bulk crystal, in VASP, 2 runs (6 atoms): 39 to 134 s each on 16 vCPUs (AMD EPYC).", "RPBE bands of a bulk crystal, in VASP (6 atoms): 176 s on 32 vCPUs (Intel Xeon).", "PBEsol relaxation of a wire, in VASP, which ended unfinished, 2 runs (33 atoms): 1,566 to 1,799 s each on 32 vCPUs (AMD EPYC, Intel Xeon).", "PBEsol relaxation of a wire, in VASP, 2 runs (33 atoms): 369 to 391 s each on 32 vCPUs (AMD EPYC).", "r²SCAN relaxation of a wire, in VASP (33 atoms): 768 s on 32 vCPUs (Intel Xeon).", "r²SCAN single point of a wire, in VASP, 2 runs (33 atoms): 562 to 653 s each on 32 vCPUs (Intel Xeon).", "r²SCAN bands of a wire, in VASP (33 atoms): 1,635 s on 32 vCPUs (AMD EPYC).", "r²SCAN single point of a bulk crystal, in VASP (6 atoms): 312 s on 16 vCPUs (AMD EPYC).", "PBEsol bands of a wire, in VASP (33 atoms): 859 s on 32 vCPUs (Intel Xeon).", "PBEsol single point of a bulk crystal, in VASP (6 atoms): 172 s on 16 vCPUs (AMD EPYC).", "RPBE bands of a wire, in VASP (33 atoms): 921 s on 32 vCPUs (AMD EPYC).", "RPBE single point of a bulk crystal, in VASP (6 atoms): 76 s on 16 vCPUs (Intel Xeon)."]}